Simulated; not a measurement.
{"what": "The least recoil energy that knocks GeF₃ off a surface, as in sputtering and in the ion step of plasma atomic layer etching", "surface": "bare Ge(100), with buckled dimers (p(2×2)), then modified (added F: 20 in the cell, or 15.6 per nm²)", "kick": "It's given to the group GeF₃, led by its Ge, along the outward normal. All its atoms get the same velocity, whereas a real collision usually hits one. Of a recoil of the Ge alone, only 56% would be the motion of the group as a whole, so its threshold could be quite different.", "series": "Other records change the material, its ending, the modifier, its coverage, the kicked atoms or the angle.", "method": "Born–Oppenheimer molecular dynamics in plane-wave PAW DFT, with r²SCAN in VASP, a cutoff of 400 eV and no dipole correction. It has a shifted 2×2 mesh, Gaussian smearing of 0.08 eV, whose free energy it follows, and the PAW files F, Ge and H.", "search": "The kicked atoms are given one common velocity, and the rest start still, at 0 K. Velocity Verlet moves them on VASP's forces, with no thermostat and a time step that keeps each move under about 0.1 Å. As bonds stretch, the electrons are solved again from spin-polarised starts, and a lower state is taken. A trial near the threshold then goes back to about where that state became the lower. The energy that it still gains is added to the outward motion of the kicked atoms and their ligands. A trial ends once the leading atom has turned back, or has come clear, with whatever it carries, by 2.5 Å more than the covalent radii's sum and at least 4 Å, or by 0.8 Å less once it's over the whole slab and pulled by under 0.2 eV/Å. One that does neither in 1.6 ps or 700 steps, or that nears the slab's next image, counts as not leaving. One that is clear counts as leaving if it has energy to spare. That is its kinetic energy along the normal, less the binding that remains and the numerical drift of the total energy, of which a hot molecule, or one with atoms that weren't kicked, is charged only its rise's share. The binding comes from the slab and the fragment calculated apart, each neutral and as it stands. Kicks are tried until one that takes it off and one that doesn't lie within 6%. That assumes that a stronger kick never does less, which can fail where the atom runs into others or can take them with it. Where that seemed likely, a weaker kick was tried too.", "limits": "This is one site and one direction, and counts only the first flight. What leaves is taken to be neutral, and the electrons stay in their lowest state that was found. Their total spin is free to change, which a real flight may be too quick for, and would then cost more. There are no vibrations, which would spread the threshold, and no spin–orbit coupling, which would lower it for a heavy open-shell atom. It isn't the ion energy at which sputtering begins, since an ion passes on only part of its energy, and that has to be turned outwards.", "check_against_measurements": "Three thresholds in r²SCAN were checked against electron-beam damage. A threshold's largest part is the energy to free an atom, which was checked by 24 elements' cohesive energies, without zero-point or spin–orbit terms. In r²SCAN those are a mean of 0.36 eV (6%) off, and the differences between elements 0.51 eV (25%), of which 94% have the right sign. The three thresholds meet the marks that were set beforehand, but those differences miss theirs, of 20%, so a comparison between elemental solids is rough. Ge's own cohesive energy is 3.89 eV, 0.8% over its sublimation enthalpy at 298 K (CODATA, 1989). Its bonds to other elements weren't checked.", "slab": "F₂₀Ge₅₆H₁₆, over 128 Å². The slab was cut from the bulk crystal, with 7 atomic layers and an H-capped back. The lowest 2 layers and their H are held. Of the surface before its modification: The p(2×2) buckling stands in for the real face's closely related c(4×2). The modified layer is the lowest, in r²SCAN+rVV10 in our DFT code, of those that learned potentials proposed after 15,401 trial structures. A plasma leaves a layer that is less ordered, and often thicker. Its lattice is r²SCAN+rVV10's, from our DFT code. Its free atoms were relaxed in r²SCAN in VASP, to a largest force of 0.04 eV/Å.", "threshold_in_r²SCAN": {"eV": 3.63, "between_eV": [3.609, 3.807], "found": "where the spare energy vanishes, by interpolation", "the_Ge_leaves_just_above_it_as": "GeF₃", "ratio_to_the_frozen_removal_energy": 1.27}, "the_kicked_atoms": {"about": "In r²SCAN, before the kick. Bonds are judged by distance, up to 1.25 times the covalent radii's sum, but none is counted between a compound's cations, and only one for an H on a non-metal. Bader's charges scatter by about 0.1 e between like atoms, and divide a bond between the host's own atoms unreliably.", "kicked_mass_Da": 129.6, "depth_of_the_Ge_under_the_highest_atom_Å": 1.12, "bonds_to_the_rest_Å": {"Ge–Ge": [2.41]}, "bonds_within_the_group_Å": {"Ge–F": [1.72, 1.75, 1.77]}, "Bader_charges_e": {"the_kicked_Ge": 1.82, "the_whole_group": -0.15, "mean_of_the_atoms_that_hold_it": {"Ge": 0.15}}, "the_slab's_gap_on_these_k_points_eV": 1.64}, "frozen_removal_energy": {"about": "The energy to take the kicked atoms far away with every atom frozen, theirs and the slab's, as single points on the r²SCAN structure. The slab and the free atoms are each neutral, and each the lowest that a few starting spins led to. The other methods start from r²SCAN's electronic states, and only rVV10 has long-range dispersion. Nothing relaxes, so it's more than a desorption energy.", "eV": {"r²SCAN": 2.85, "r²SCAN+rVV10": 3.18, "PBEsol": 2.7, "RPBE": 1.73, "HSE06": 2.58}, "the_methods": "agree that it costs energy", "spread_eV": 1.45, "spread_%_of_r²SCAN's": 50.9, "moments_in_r²SCAN_μB": {"free GeF₃": 1, "the slab that is left": 1.0}}, "trials_in_r²SCAN": [{"kick_eV": 3.609, "outcome": "GeF₃ comes clear, but would fall back", "after_fs": 247, "steps_calculated": 103, "highest_rise_of_the_group's_centre_Å": 2.65, "kinetic_energy_along_the_normal_eV": 0.17, "binding_that_remains_eV": 0.09, "spare_eV": -0.02, "gained_by_changes_of_spin_state_eV": 0.03, "drift_of_the_total_energy_%_of_the_kick": 2.5}, {"kick_eV": 3.807, "outcome": "GeF₃ leaves", "after_fs": 207, "steps_calculated": 79, "highest_rise_of_the_group's_centre_Å": 2.68, "kinetic_energy_along_the_normal_eV": 0.38, "binding_that_remains_eV": 0.09, "spare_eV": 0.2, "gained_by_changes_of_spin_state_eV": 0.03, "drift_of_the_total_energy_%_of_the_kick": 2.3}, {"kick_eV": 4.287, "outcome": "GeF₃ leaves", "after_fs": 149, "steps_calculated": 51, "highest_rise_of_the_group's_centre_Å": 2.51, "kinetic_energy_along_the_normal_eV": 0.92, "binding_that_remains_eV": 0.07, "spare_eV": 0.76, "gained_by_changes_of_spin_state_eV": 0.02, "drift_of_the_total_energy_%_of_the_kick": 2.2}], "the_slowest_flight_that_left": {"about": "In r²SCAN, after the kick of 3.807 eV. The rise, the kinetic energy and the pull are along the normal, for the centre of mass of the kicked atoms with any ligands that hung on them, less any that have broken away. Their moment is that within the PAW spheres, which hold only part of it.", "columns": ["fs", "rise_Å", "kinetic_energy_eV", "the_cell's_potential_energy_eV", "pull_back_eV_per_Å", "moment_μB"], "rows": [[24.39, 0.56, 3.01, 0.74, 2.07, 0.0], [50.54, 1.06, 2.0, 1.52, 1.87, 0.0], [79.96, 1.51, 1.23, 2.16, 1.54, 0.0], [125.73, 2.02, 0.58, 2.82, 0.8, 0.43], [184.57, 2.51, 0.4, 3.17, 0.16, 0.65]], "hardest_pull_eV_per_Å": 2.14, "at_a_rise_of_Å": 0.62, "as_GeF₃_comes_clear": {"angle_from_the_normal_deg": 12, "kinetic_energy_of_its_sideways_motion_eV": 0.02, "kinetic_energy_of_its_rotation_and_vibration_eV": 0.07, "kinetic_energy_of_the_slab_eV": 0.19, "largest_move_of_an_atom_of_the_slab_Å": 0.94}}, "tests_of_the_method": {"The frozen removal energy in r²SCAN on a Γ-centred 3×3 mesh": {"eV": 2.85, "difference_eV": 0.0, "difference_%": 0.0}}, "structure": {"about": "In Å, with atoms counted from 0.", "cell": [[11.313, 0.0, 0.0], [0.0, 11.313, 0.0], [0.0, 0.0, 25.3]], "symbols": ["Ge", "Ge", "Ge", "Ge", "Ge", "Ge", "Ge", "Ge", "Ge", "Ge", "Ge", "Ge", "Ge", "Ge", "Ge", "Ge", "H", "H", "H", "H", "H", "H", "H", "H", "H", "H", "H", "H", "H", "H", "H", "H", "Ge", "Ge", "Ge", "Ge", "Ge", "Ge", "Ge", "Ge", "Ge", "Ge", "Ge", "Ge", "Ge", "Ge", "F", "Ge", "Ge", "Ge", "Ge", "Ge", "Ge", "Ge", "Ge", "Ge", "Ge", "Ge", "Ge", "Ge", "Ge", "Ge", "Ge", "Ge", "Ge", "F", "F", "F", "F", "F", "F", "Ge", "Ge", "Ge", "Ge", "Ge", "Ge", "Ge", "Ge", "F", "F", "F", "F", "F", "F", "F", "F", "F", "F", "F", "F", "F"], "positions": [[8.485, 5.657, 2.938], [0.0, 8.485, 2.938], [8.485, 0.0, 2.938], [0.0, 2.828, 2.938], [2.828, 5.657, 2.938], [5.657, 8.485, 2.938], [2.828, 0.0, 2.938], [5.657, 2.828, 2.938], [9.899, 4.243, 4.352], [1.414, 7.071, 4.352], [9.899, 9.899, 4.352], [1.414, 1.414, 4.352], [4.243, 4.243, 4.352], [7.071, 7.071, 4.352], [4.243, 9.899, 4.352], [7.071, 1.414, 4.352], [7.63, 4.815, 2.007], [9.34, 6.498, 2.007], [0.842, 9.34, 2.007], [10.472, 7.63, 2.007], [7.648, 10.459, 2.0], [9.322, 0.855, 2.0], [10.459, 1.992, 2.0], [0.855, 3.665, 2.0], [1.992, 4.802, 2.0], [3.665, 6.511, 2.0], [4.802, 7.648, 2.0], [6.511, 9.322, 2.0], [1.974, 10.472, 2.007], [3.683, 0.842, 2.007], [4.815, 1.974, 2.007], [6.498, 3.683, 2.007], [-0.001, 5.651, 5.688], [2.837, 8.485, 5.815], [11.315, 0.003, 5.778], [2.828, 2.823, 5.766], [1.37, 4.274, 7.111], [4.268, 7.055, 7.247], [1.397, 9.922, 7.233], [4.277, 1.359, 7.112], [2.73, 5.676, 8.579], [5.648, 8.574, 8.624], [2.842, 0.053, 8.613], [7.566, 7.624, 9.824], [4.204, 9.959, 10.077], [6.98, 1.444, 10.027], [2.994, 8.29, 13.016], [-5.657, -0.006, 5.688], [-2.819, 2.829, 5.815], [5.658, -5.654, 5.778], [-2.829, -2.834, 5.766], [-4.287, -1.383, 7.111], [-1.388, 1.399, 7.247], [-4.26, 4.265, 7.233], [-1.38, -4.298, 7.112], [-2.927, 0.019, 8.579], [-0.009, 2.917, 8.624], [-2.814, -5.603, 8.613], [-0.074, -2.837, 8.565], [-1.994, -1.896, 9.76], [1.91, 1.967, 9.824], [-1.453, 4.302, 10.077], [1.323, -4.213, 10.027], [-0.84, -1.418, 11.822], [0.162, -5.816, 11.427], [-0.183, -5.456, 13.08], [0.166, -2.798, 12.25], [2.777, -0.05, 12.464], [0.55, -0.491, 11.144], [8.862, 8.204, 12.848], [7.078, 9.899, 11.651], [5.583, 2.82, 8.565], [3.663, 3.761, 9.76], [4.816, 4.24, 11.823], [7.62, 7.132, 12.181], [5.819, -0.16, 11.426], [8.71, 2.556, 11.291], [1.962, 1.476, 12.181], [3.053, -3.1, 11.291], [-2.662, 2.632, 13.016], [-4.991, -4.046, 13.303], [0.666, 1.612, 13.302], [5.473, 0.201, 13.08], [4.44, 5.044, 13.288], [4.286, 6.921, 11.076], [5.824, 2.859, 12.25], [6.207, 5.167, 11.145], [8.435, 5.606, 12.464], [3.206, 2.548, 12.847], [-1.217, -0.612, 13.288], [9.943, 1.264, 11.074], [1.422, 4.242, 11.651]], "held_atoms": [0, 1, 2, 3, 4, 5, 6, 7, 8, 9, 10, 11, 12, 13, 14, 15, 16, 17, 18, 19, 20, 21, 22, 23, 24, 25, 26, 27, 28, 29, 30, 31], "kicked_atoms": [74, 69, 80, 87], "direction_of_the_kick": [0, 0, 1], "moves_of_over_0.2_Å_by_the_end_of_the_trial_at_3.807_eV": {"Ge 41": [0.27, -0.22, 0.31], "Ge 43": [-0.08, -0.14, 0.93], "Ge 51": [-0.04, -0.14, 0.15], "Ge 54": [-0.13, -0.03, 0.18], "Ge 57": [-0.18, 0.17, 0.32], "Ge 59": [-0.13, -0.1, 0.24], "Ge 63": [0.03, 0.22, 0.04], "F 65": [-0.46, 0.01, -0.15], "F 66": [-0.25, 0.07, 0.13], "F 67": [0.14, 0.11, 0.18], "F 68": [0.18, 0.0, 0.15], "F 69": [0.05, 0.02, 2.57], "F 70": [0.02, 0.1, 0.23], "Ge 74": [-0.05, 0.14, 2.67], "F 80": [-0.16, 0.66, 2.34], "F 83": [0.31, 0.0, 0.08], "F 86": [0.21, -0.21, 0.06], "F 87": [-0.58, 0.15, 3.19], "F 89": [-0.01, 0.23, 0.02], "F 91": [-0.01, 0.11, 0.22]}}, "run_times": ["r²SCAN relaxation in VASP (92 atoms): 3,536 s on 32 vCPUs (Intel Xeon).", "single point in VASP (r²SCAN), 7 runs (88 to 92 atoms): 126 to 445 s each on 32 vCPUs (AMD EPYC, Intel Xeon).", "single points of a free atom or molecule in VASP, in several spin states (r²SCAN), 4 runs (4 atoms): 65 to 117 s each on 16 vCPUs (AMD EPYC, Intel Xeon).", "a leg of a r²SCAN trajectory in VASP, 6 runs (92 atoms): 1,026 to 6,424 s each on 32 vCPUs (AMD EPYC, Intel Xeon).", "single points in VASP (r²SCAN, r²SCAN+rVV10, PBEsol, RPBE), 2 runs (88 to 92 atoms): 350 to 355 s each on 32 vCPUs (AMD EPYC).", "single points of a free atom or molecule in VASP, in several spin states (r²SCAN, r²SCAN+rVV10, PBEsol, RPBE) (4 atoms): 101 s on 16 vCPUs (AMD EPYC).", "r²SCAN single point in VASP, with Bader's charges by critic2 (92 atoms): 139 s on 32 vCPUs (AMD EPYC).", "single points in VASP (r²SCAN, HSE06), 2 runs (88 to 92 atoms): 2,179 to 2,228 s each on 32 vCPUs (AMD EPYC).", "single points of a free atom or molecule in VASP, in several spin states (r²SCAN, HSE06) (4 atoms): 99 s on 16 vCPUs (AMD EPYC)."]}